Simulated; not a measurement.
{"material": "SrSn₀.₇₅Ti₀.₂₅O₃/PbHf₀.₅Ti₀.₅O₃ on SrSn₀.₇₅Ti₀.₂₅O₃(001)", "family": "junctions of perovskite oxides", "design": {"substrate": "SrSn0.75Ti0.25O3", "face": "001", "first": "SrSn0.75Ti0.25O3", "second": "PbHf0.5Ti0.5O3"}, "junction": "SrSn₀.₇₅Ti₀.₂₅O₃/PbHf₀.₅Ti₀.₅O₃ on SrSn₀.₇₅Ti₀.₂₅O₃(001)", "structure": "perovskite", "substrate": "SrSn₀.₇₅Ti₀.₂₅O₃", "face": "(001)", "method": {"program": "dft", "version": "0.2.0 for most permittivities and relaxations of superlattices", "settings": "PAW at 520 eV. Each layer is relaxed in r²SCAN as a strained bulk crystal. Its band edges are those of a dielectric-dependent hybrid, which is PBE0 with its share of exact exchange set once to the inverse of the layer's electronic permittivity in r²SCAN. r²SCAN adds the shifts from a finer k-mesh and from spin–orbit coupling. The potentials at the atoms of an r²SCAN superlattice line up the two layers, whose middles are held while the interfaces relax, and the barriers are the mean of its two interfaces'."}, "check_against_measurements": {"summary": "The barrier for holes was compared with five measured junctions (Schafranek et al., 2011; Treske et al., 2015; Baniecki et al., 2017; Kim et al., 2019; Hoffmann et al., 2026), which are too few for a verdict. Two of the five are photoemission values that their authors think 0.3 and 0.4 eV too small, and two more junctions were left out since laboratories disagree. Its mean error was 0.58 eV in a value, more than the measured values' mean size of 0.34 eV, and 0.43 eV in a change between two junctions, which beats predicting no change (0.73 eV) only through one of the five. Two barriers calculated as 1.1 eV were measured as 0.16 and 0.30 eV, and one calculated as −0.54 eV as 0.15 eV. HSE06, which hadn't been chosen beforehand, did better on the same five, with 0.37 eV in a value and 0.16 eV in a change. The barrier for electrons did worse than predicting no change, with a mean error of 1.2 eV on six junctions, whose values were derived from valence offsets and gaps, or from tunnelling fits that their authors call underestimates (Kim et al., 2017 and 2019; Cho et al., 2021). Alloys and the gaps are unchecked.", "properties": {"barrier for holes": {"bar": "missed, with too few cases, an error in a change of 0.43 eV, against a bar of 0.35 and 0.73 for predicting no change, and an error in a value of 0.58 eV, against a bar of 0.17", "least_change_taken_as_resolved": "0.75 eV"}}, "failed": {"barrier for electrons": "an error in a change of 0.83 eV, against a bar of 0.13 and 0.27 for predicting no change"}}, "warnings": "An alloy is one small ordered cell, the interfaces are undoped, and the atoms don't vibrate. Whether a layer could be grown, or would relax its strain, separate or take another structure, is untested. Each bulk layer keeps a centre of inversion, so a ferroelectric is calculated unpolarised. The superlattice's free planes can polarise. In five junctions with a titanate, barring their moves in the plane changed the r²SCAN line-up by up to 0.05 eV. Relaxed in the DFT code's r²SCAN, eleven alloys' lattice constants lay from 0.1% below to 0.8% above the interpolated ones, so an alloy's strains can be out by that much. Two B cations in equal amounts are in rock-salt order, whose gap may be far from a random alloy's. The layers share an AO plane at one interface and a BO₂ plane at the other, and the barriers are the mean of the two. Those planes leave no charge even where the cations' valences differ, so any electron gas is left out.", "definitions": "The barrier for electrons is the second layer's conduction edge less the first's, and that for holes is the first's valence edge less the second's. Of the four methods, the last is the result, and the only one that the check against measurements speaks of. The substrate only sets the lattice in the plane. Strain is positive under tension, against a lattice that in an alloy is interpolated linearly between calculated ones.", "barriers_from_the_first_layer_into_the_second_eV": {"r²SCAN": {"electrons": -0.609, "holes": -0.46}, "HSE06": {"electrons": -0.346, "holes": -0.827}, "dielectric-dependent hybrid": {"electrons": -0.638, "holes": -1.205}, "that hybrid with spin–orbit coupling": {"electrons": -0.684, "holes": -1.196}}, "calculated_alignment": "straddling (type I)", "layers": [{"material": "SrSn₀.₇₅Ti₀.₂₅O₃", "is_an_ordered_model_of_an_alloy": true, "strains_along_the_cell_vectors_in_the_plane_percent": [0.0, 0.0], "principal_strains_in_the_plane_percent": [0.0, 0.0], "strain_along_the_growth_percent": 0.07, "mean_bonds_A": {"Sn–O": 2.052, "Ti–O": 1.974}, "mean_B_O_B_angles_degrees": {"in the plane": 161.7, "across the plane": 162.0}, "electronic_permittivity_r2scan": 4.24, "share_of_exact_exchange": 0.236, "orbitals_of_the_edges_r2scan": {"valence": {"O 2p": 0.994}, "conduction": {"O 2s": 0.178, "O 2p": 0.18, "Sn 5s": 0.344, "Ti 4s": 0.014, "Ti 3d": 0.201, "Sr 4s": 0.006, "Sr 5s": 0.074}}, "gap_eV": {"r²SCAN": 3.573, "HSE06": 4.551, "dielectric-dependent hybrid": 5.157, "that hybrid with spin–orbit coupling": 5.16}, "structure_before_relaxing_A": {"symbols": ["O", "O", "O", "O", "O", "O", "O", "O", "O", "O", "O", "O", "Sn", "Sn", "Sn", "Ti", "Sr", "Sr", "Sr", "Sr"], "cell": [[5.673, 0.0, 0.0], [0.0, 5.673, 0.0], [0.0, 0.0, 8.023]], "positions": [[1.276425, 1.560075, -0.200571], [4.112925, 1.276425, 0.200571], [1.560075, 4.396575, -0.200571], [4.396575, 4.112925, 0.200571], [0.283656, 0.0, 2.00575], [2.552844, 2.8365, 2.00575], [1.276425, 1.560075, 4.212071], [4.112925, 1.276425, 3.810929], [1.560075, 4.396575, 4.212071], [4.396575, 4.112925, 3.810929], [-0.283656, 0.0, 6.01725], [3.120156, 2.8365, 6.01725], [0.0, 0.0, 0.0], [2.8365, 2.8365, 0.0], [0.0, 0.0, 4.0115], [2.8365, 2.8365, 4.0115], [2.8365, 0.0, 2.00575], [0.0, 2.8365, 2.00575], [2.8365, 0.0, 6.01725], [0.0, 2.8365, 6.01725]]}, "structure_after_relaxing_A": {"symbols": ["O", "O", "O", "O", "O", "O", "O", "O", "O", "O", "O", "O", "Sn", "Sn", "Sn", "Ti", "Sr", "Sr", "Sr", "Sr"], "cell": [[5.673, 0.0, 0.0], [0.0, 5.673, 0.0], [0.005775, -0.037057, 8.0289]], "positions": [[1.192983, 1.612816, 7.779162], [4.022588, 1.187506, 0.23332], [1.656188, 4.448437, 7.79558], [4.485792, 4.023127, 0.249738], [0.336504, 0.047063, 2.013648], [2.544566, 2.859009, 2.063473], [1.381059, 1.503871, 4.23437], [4.153185, 1.359625, 3.802126], [1.52559, 4.276318, 4.226774], [4.297717, 4.132071, 3.794529], [5.342272, -0.08412, 6.015252], [3.13421, 2.776934, 5.965427], [-0.0, -0.0, -0.0], [2.8365, 2.8365, -0.0], [0.002888, -0.018529, 4.01445], [2.839388, 2.817971, 4.01445], [2.859737, -0.113715, 2.058189], [-0.00646, 2.731775, 2.06118], [2.819038, 0.076658, 5.970711], [0.012235, 2.904167, 5.96772]]}}, {"material": "PbHf₀.₅Ti₀.₅O₃", "is_an_ordered_model_of_an_alloy": true, "strains_along_the_cell_vectors_in_the_plane_percent": [-0.28, -0.28], "principal_strains_in_the_plane_percent": [-0.28, -0.28], "strain_along_the_growth_percent": 0.48, "mean_bonds_A": {"Hf–O": 2.081, "Ti–O": 1.973}, "mean_B_O_B_angles_degrees": {"in the plane": 164.5, "across the plane": 168.0}, "electronic_permittivity_r2scan": 6.59, "share_of_exact_exchange": 0.152, "orbitals_of_the_edges_r2scan": {"valence": {"O 2p": 0.756, "Pb 6s": 0.238}, "conduction": {"O 2p": 0.012, "Hf 5d": 0.172, "Ti 3d": 0.787, "Pb 6p": 0.028}}, "gap_eV": {"r²SCAN": 2.504, "HSE06": 3.377, "dielectric-dependent hybrid": 3.314, "that hybrid with spin–orbit coupling": 3.28}, "structure_before_relaxing_A": {"symbols": ["O", "O", "O", "O", "O", "O", "O", "O", "O", "O", "O", "O", "Hf", "Ti", "Ti", "Hf", "Pb", "Pb", "Pb", "Pb"], "cell": [[5.673, 0.0, 0.0], [0.0, 5.673, 0.0], [0.0, 0.0, 8.059608]], "positions": [[1.276425, 1.560075, -0.201477], [4.112925, 1.276425, 0.201477], [1.560075, 4.396575, -0.201477], [4.396575, 4.112925, 0.201477], [0.283669, 0.0, 2.014902], [2.552831, 2.8365, 2.014902], [1.560075, 1.276425, 4.231281], [4.396575, 1.560075, 3.828327], [1.276425, 4.112925, 4.231281], [4.112925, 4.396575, 3.828327], [-0.283669, 0.0, 6.044706], [3.120169, 2.8365, 6.044706], [0.0, 0.0, 0.0], [2.8365, 2.8365, 0.0], [0.0, 0.0, 4.029804], [2.8365, 2.8365, 4.029804], [2.8365, 0.0, 2.014902], [0.0, 2.8365, 2.014902], [2.8365, 0.0, 6.044706], [0.0, 2.8365, 6.044706]]}, "structure_after_relaxing_A": {"symbols": ["O", "O", "O", "O", "O", "O", "O", "O", "O", "O", "O", "O", "Hf", "Ti", "Ti", "Hf", "Pb", "Pb", "Pb", "Pb"], "cell": [[5.673, 0.0, 0.0], [0.0, 5.673, 0.0], [-0.001912, -0.052594, 8.084427]], "positions": [[1.279388, 1.581147, 8.054694], [4.049572, 1.292159, 0.178872], [1.621516, 4.328247, 7.905555], [4.3917, 4.039258, 0.029734], [0.16297, -0.150156, 2.073527], [2.672574, 2.960359, 1.968687], [1.554243, 1.176461, 4.071947], [4.458972, 1.518044, 3.863342], [1.212116, 4.102362, 4.221085], [4.116844, 4.443945, 4.01248], [5.508118, 0.097562, 6.0109], [2.998513, 2.660047, 6.11574], [0.0, 0.0, -0.0], [2.8365, 2.8365, -0.0], [-0.000956, -0.026297, 4.042214], [2.835544, 2.810203, 4.042214], [2.811514, -0.047695, 2.0424], [0.02403, 2.857898, 1.999814], [2.859573, -0.004899, 6.042027], [-0.025942, 2.762508, 6.084613]]}}], "superlattice": {"thicknesses_A": {"PbHf₀.₅Ti₀.₅O₃": 22.2, "SrSn₀.₇₅Ti₀.₂₅O₃": 26.1}, "atoms_held": [1, 3, 6, 8, 11, 14, 17, 20, 23, 26, 29, 31, 34, 36, 39, 42, 45, 48, 51, 53, 56, 59, 63, 66, 70, 73, 76, 79, 82, 85, 89, 92, 95, 98, 102, 105, 108, 111, 115, 118], "structure_before_relaxing_A": {"symbols": ["O", "O", "O", "O", "O", "O", "O", "O", "O", "O", "O", "O", "O", "O", "O", "O", "O", "O", "O", "O", "O", "O", "O", "O", "O", "O", "O", "O", "O", "O", "O", "O", "O", "Hf", "Hf", "Hf", "Ti", "Ti", "Ti", "Ti", "Ti", "Hf", "Hf", "Hf", "Pb", "Pb", "Pb", "Pb", "Pb", "Pb", "Pb", "Pb", "Pb", "Pb", "Pb", "O", "O", "O", "O", "O", "O", "O", "O", "O", "O", "O", "O", "O", "O", "O", "O", "O", "O", "O", "O", "O", "O", "O", "O", "O", "O", "O", "O", "O", "O", "O", "O", "O", "O", "O", "O", "O", "O", "O", "Sn", "Sn", "Sn", "Sn", "Sn", "Sn", "Sn", "Sn", "Sn", "Sn", "Ti", "Ti", "Ti", "Sr", "Sr", "Sr", "Sr", "Sr", "Sr", "Sr", "Sr", "Sr", "Sr", "Sr", "Sr", "Sr"], "cell": [[5.673, 0.0, 0.0], [0.0, 5.673, 0.0], [0.013511, -0.265069, 48.326099]], "positions": [[1.294811, 1.368672, 48.296366], [1.279388, 1.581147, 8.054694], [1.277476, 1.528553, 16.139121], [4.04766, 1.239565, 8.263299], [4.045748, 1.186971, 16.347726], [1.636939, 4.115772, 48.147227], [1.621516, 4.328247, 7.905555], [1.619604, 4.275653, 15.989982], [4.389788, 3.986664, 8.114161], [4.387876, 3.93407, 16.198588], [0.16297, 5.522844, 2.073527], [0.161058, 5.47025, 10.157954], [0.159146, 5.417656, 18.242381], [2.672574, 2.960359, 1.968687], [2.670662, 2.907765, 10.053114], [2.66875, 2.855171, 18.137541], [1.554243, 1.176461, 4.071947], [1.552331, 1.123867, 12.156374], [1.550419, 1.071273, 20.240801], [4.458972, 1.518044, 3.863342], [4.45706, 1.46545, 11.947769], [4.455148, 1.412856, 20.032196], [1.212116, 4.102362, 4.221085], [1.210204, 4.049768, 12.305512], [1.208292, 3.997174, 20.389939], [4.116844, 4.443945, 4.01248], [4.114932, 4.391351, 12.096907], [4.11302, 4.338757, 20.181334], [5.508118, 0.097562, 6.0109], [5.506206, 0.044968, 14.095327], [2.998513, 2.660047, 6.11574], [2.996601, 2.607453, 14.200167], [2.994689, 2.554859, 22.284594], [0.0, 0.0, -0.0], [5.671088, 5.620406, 8.084427], [5.669176, 5.567812, 16.168854], [2.834588, 2.783906, 8.084427], [2.832676, 2.731312, 16.168854], [5.672044, 5.646703, 4.042214], [5.670132, 5.594109, 12.126641], [5.66822, 5.541515, 20.211068], [2.835544, 2.810203, 4.042214], [2.833632, 2.757609, 12.126641], [2.83172, 2.705015, 20.211068], [2.811514, 5.625305, 2.0424], [2.809602, 5.572711, 10.126827], [2.80769, 5.520117, 18.211254], [0.02403, 2.857898, 1.999814], [0.022118, 2.805304, 10.084241], [0.020206, 2.75271, 18.168668], [2.859573, -0.004899, 6.042027], [2.857661, -0.057493, 14.126454], [5.647058, 2.762508, 6.084613], [5.645146, 2.709914, 14.16904], [5.643234, 2.65732, 22.253467], [1.183394, 1.495975, 23.989661], [1.189168, 1.458918, 32.018561], [1.194944, 1.421861, 40.047461], [4.018773, 1.033608, 24.472719], [4.024548, 0.996551, 32.501619], [4.030323, 0.959494, 40.530519], [4.022588, 1.187506, 0.23332], [1.646599, 4.331596, 24.006079], [1.652374, 4.294539, 32.034979], [1.658149, 4.257482, 40.063879], [4.481977, 3.869229, 24.489137], [4.487752, 3.832172, 32.518037], [4.493527, 3.795115, 40.546937], [4.485792, 4.023127, 0.249738], [0.33269, -0.106835, 26.253047], [0.338465, -0.143892, 34.281947], [0.34424, -0.180949, 42.310847], [2.540752, 2.705111, 26.302872], [2.546526, 2.668054, 34.331772], [2.552302, 2.630997, 42.360672], [1.377245, 1.349973, 28.473769], [1.38302, 1.312916, 36.502669], [1.388795, 1.275859, 44.531569], [4.14937, 1.205727, 28.041525], [4.155145, 1.16867, 36.070425], [4.16092, 1.131613, 44.099325], [1.521776, 4.12242, 28.466173], [1.52755, 4.085363, 36.495073], [1.533326, 4.048306, 44.523973], [4.293902, 3.978173, 28.033928], [4.299678, 3.941116, 36.062828], [4.305452, 3.904059, 44.091728], [5.332682, 5.472039, 22.225751], [5.338458, 5.434982, 30.254651], [5.344232, 5.397925, 38.283551], [5.350008, 5.360868, 46.312451], [3.130396, 2.623036, 30.204826], [3.13617, 2.585979, 38.233726], [3.141946, 2.548922, 46.262626], [5.669186, 5.519102, 24.239399], [5.67496, 5.482045, 32.268299], [5.680736, 5.444988, 40.297199], [2.832685, 2.682602, 24.239399], [2.83846, 2.645545, 32.268299], [2.844236, 2.608488, 40.297199], [2.8365, 2.8365, 0.0], [5.672074, 5.500573, 28.253849], [5.677849, 5.463516, 36.282749], [5.683624, 5.426459, 44.311649], [2.835574, 2.664073, 28.253849], [2.841348, 2.627016, 36.282749], [2.847124, 2.589959, 44.311649], [2.855922, 5.405387, 26.297588], [2.861698, 5.36833, 34.326488], [2.867472, 5.331273, 42.355388], [5.662726, 2.577877, 26.300579], [5.6685, 2.54082, 34.329479], [5.674276, 2.503763, 42.358379], [2.809448, -0.040183, 22.18121], [2.815223, -0.07724, 30.21011], [2.820999, -0.114297, 38.23901], [2.826774, -0.151354, 46.26791], [5.68142, 2.750269, 30.207119], [0.014196, 2.713212, 38.236019], [0.019971, 2.676155, 46.264919]]}, "structure_after_relaxing_A": {"symbols": ["O", "O", "O", "O", "O", "O", "O", "O", "O", "O", "O", "O", "O", "O", "O", "O", "O", "O", "O", "O", "O", "O", "O", "O", "O", "O", "O", "O", "O", "O", "O", "O", "O", "Hf", "Hf", "Hf", "Ti", "Ti", "Ti", "Ti", "Ti", "Hf", "Hf", "Hf", "Pb", "Pb", "Pb", "Pb", "Pb", "Pb", "Pb", "Pb", "Pb", "Pb", "Pb", "O", "O", "O", "O", "O", "O", "O", "O", "O", "O", "O", "O", "O", "O", "O", "O", "O", "O", "O", "O", "O", "O", "O", "O", "O", "O", "O", "O", "O", "O", "O", "O", "O", "O", "O", "O", "O", "O", "O", "Sn", "Sn", "Sn", "Sn", "Sn", "Sn", "Sn", "Sn", "Sn", "Sn", "Ti", "Ti", "Ti", "Sr", "Sr", "Sr", "Sr", "Sr", "Sr", "Sr", "Sr", "Sr", "Sr", "Sr", "Sr", "Sr"], "cell": [[5.673, 0.0, 0.0], [0.0, 5.673, 0.0], [0.013511, -0.265069, 48.326099]], "positions": [[1.228204, 1.349427, 48.037559], [1.279388, 1.581147, 8.054694], [1.299995, 1.529365, 16.096667], [4.04766, 1.239565, 8.263299], [4.101909, 1.252052, 16.36924], [1.653079, 4.179427, 48.061311], [1.621516, 4.328247, 7.905555], [1.625077, 4.293017, 15.992873], [4.389788, 3.986664, 8.114161], [4.355648, 3.986259, 16.202748], [0.194846, 5.5316, 2.08015], [0.161058, 5.47025, 10.157954], [0.21134, 5.605231, 18.236618], [2.599038, 2.705538, 2.004135], [2.670662, 2.907765, 10.053114], [2.671584, 2.879697, 18.122815], [1.37751, 1.294248, 4.19074], [1.552331, 1.123867, 12.156374], [1.437143, 1.239243, 20.348433], [4.230409, 1.25138, 3.892917], [4.45706, 1.46545, 11.947769], [4.377853, 1.389693, 20.021003], [1.349002, 4.207319, 4.240551], [1.210204, 4.049768, 12.305512], [1.350038, 4.195611, 20.386306], [4.330863, 4.170588, 3.938886], [4.114932, 4.391351, 12.096907], [4.18251, 4.324862, 20.113772], [5.447338, -0.0707, 6.023641], [5.506206, 0.044968, 14.095327], [3.010219, 2.640015, 6.128672], [2.996601, 2.607453, 14.200167], [3.082122, 2.645516, 22.24049], [0.015582, 0.00924, -0.008031], [5.671088, 5.620406, 8.084427], [5.667831, 5.529816, 16.164625], [2.834588, 2.783906, 8.084427], [2.814209, 2.708981, 16.165224], [5.692002, 5.694163, 4.052919], [5.670132, 5.594109, 12.126641], [5.656213, 5.503741, 20.219714], [2.823932, 2.837492, 4.062275], [2.833632, 2.757609, 12.126641], [2.819059, 2.708951, 20.191157], [2.879608, 5.794003, 2.060976], [2.809602, 5.572711, 10.126827], [2.770745, 5.418082, 18.183431], [-0.018474, 3.006733, 2.087023], [0.022118, 2.805304, 10.084241], [-0.071053, 2.517326, 18.162836], [2.893693, 0.095392, 6.07147], [2.857661, -0.057493, 14.126454], [5.669898, 2.958883, 6.078188], [5.645146, 2.709914, 14.16904], [5.652839, 2.562704, 22.188462], [1.153324, 1.528037, 24.077611], [1.189168, 1.458918, 32.018561], [1.197938, 1.415334, 40.035701], [4.009025, 1.024648, 24.475857], [4.024548, 0.996551, 32.501619], [4.034106, 0.957802, 40.52126], [3.974056, 1.131566, 0.127831], [1.693226, 4.387048, 24.058437], [1.652374, 4.294539, 32.034979], [1.656165, 4.250994, 40.051362], [4.484536, 3.873272, 24.48688], [4.487752, 3.832172, 32.518037], [4.491857, 3.793091, 40.537266], [4.514998, 3.956337, 0.134835], [0.313154, -0.118668, 26.26015], [0.338465, -0.143892, 34.281947], [0.351515, -0.190136, 42.291517], [2.549392, 2.711259, 26.32219], [2.546526, 2.668054, 34.331772], [2.54892, 2.622505, 42.337863], [1.383729, 1.34282, 28.475239], [1.38302, 1.312916, 36.502669], [1.401117, 1.253182, 44.500521], [4.156177, 1.216506, 28.055949], [4.155145, 1.16867, 36.070425], [4.170132, 1.125477, 44.066387], [1.512435, 4.115142, 28.477853], [1.52755, 4.085363, 36.495073], [1.526654, 4.025671, 44.495395], [4.282891, 3.986649, 28.053093], [4.299678, 3.941116, 36.062828], [4.29993, 3.899023, 44.062535], [5.417438, 5.683411, 22.182006], [5.337906, 5.438177, 30.258797], [5.344232, 5.397925, 38.283551], [5.378883, 5.35546, 46.281631], [3.129477, 2.62276, 30.211819], [3.13617, 2.585979, 38.233726], [3.147524, 2.534381, 46.213716], [5.668542, 5.502646, 24.232924], [5.67496, 5.482045, 32.268299], [5.681788, 5.440663, 40.287656], [2.827948, 2.688962, 24.278274], [2.83846, 2.645545, 32.268299], [2.84471, 2.604361, 40.285901], [2.838125, 2.831596, -0.057424], [5.670221, 5.500846, 28.25938], [5.677849, 5.463516, 36.282749], [5.68517, 5.413229, 44.284618], [2.83812, 2.66857, 28.27115], [2.841348, 2.627016, 36.282749], [2.849343, 2.574915, 44.278354], [2.847083, 5.419881, 26.312819], [2.861698, 5.36833, 34.326488], [2.867795, 5.324098, 42.334476], [5.660618, 2.577802, 26.315948], [5.6685, 2.54082, 34.329479], [5.676432, 2.496154, 42.337124], [2.830174, -0.099658, 22.169862], [2.815934, -0.079224, 30.213612], [2.820999, -0.114297, 38.23901], [2.84006, -0.177589, 46.220666], [5.680771, 2.74749, 30.210763], [0.014196, 2.713212, 38.236019], [0.027278, 2.660479, 46.21916]]}}, "run_times": ["r²SCAN relaxation of a strained layer in the DFT code, 4 runs (20 atoms): 41 to 79 s each on 16 vCPUs (AMD EPYC, Intel Xeon).", "r²SCAN bands and permittivity of a strained layer in the DFT code, 2 runs (20 atoms): 159 to 267 s each on 16 vCPUs (Intel Xeon).", "r²SCAN, HSE06, dielectric-dependent hybrid and spin–orbit levels of a strained layer in the DFT code, 2 runs (20 atoms): 266 to 316 s each on 16 vCPUs (Intel Xeon).", "r²SCAN relaxation of the superlattice (120 atoms): 619 s on 16 vCPUs (Intel Xeon)."]}